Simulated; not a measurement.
{"formula": "GeTe", "space_group": "R3m", "property": "surface energy and band edges", "of": {"face": "(1 1 -2 0)", "termination": "GeTe, with GeTe at 2.09 Å beneath it as cut"}, "method": {"name": "r²SCAN+rVV10 on a slab, with HSE06 for the band edges that are marked so", "program": "dft", "known_error": "In our tests on ten faces, ionisation energies were on average 0.4 eV off in HSE06 and 0.8 in r²SCAN, and up to 1.1 and 1.7 too low (MgO), and seven faces' affinities 0.3 and 0.4 eV off on average, and up to 0.9 and 1.2; the surface energy is untested."}, "notes": ["The cut breaks 15.4 Ge–Te (2.81 to 3.23 Å) bonds per nm², for the two new faces together.", "The slab is bare and stoichiometric. A learned potential (PET-OMat) chose its cut and starting positions, from which r²SCAN+rVV10 relaxed it, with its middle held. A reconstruction may have been missed.", "The values leave out spin–orbit coupling.", "The remaining notes are on the crystal's structure and ground state.", "A real form can lie above another if it is made at high pressure or temperature. DFT can also misrank two forms, as r²SCAN puts rutile above anatase, and hcp Co above bcc.", "Without spin–orbit coupling, a narrow gap in r²SCAN+rVV10 of a compound of Sb, Te, Hg or Tl can be too wide as well as too narrow."], "caution": "The crystal's structure or ground state is in some doubt; see the notes after the results.", "values": {"surface_energy_J_per_m2": 0.49, "ionisation_energy_eV": 4.59, "electron_affinity_eV": 4.07, "ionisation_energy_hse06_eV": 4.63, "electron_affinity_hse06_eV": 3.9, "gap_at_face_eV": 0.51, "tensile_surface_stress_averaged_over_directions_N_per_m": 0.7, "outer_atoms_move_out_from_slab_middle_A": {"Te": 0.02, "Ge": -0.22}}, "measured": ["Measured on GeTe (R3m): electron affinity 4.2 eV (2e+20 carriers per cm³, from Al-Al2O3-GeTe junction, tunnelling)."], "structure": {"cell": {"a": 4.172, "c": 10.811}, "sites": [["Ge", "3a", 0, 0, 0], ["Te", "3a", 0, 0, 0.4677]], "relaxed_in": "r²SCAN+rVV10", "starting_structure": "a calculated one from the Materials Project", "slab": {"atoms": 22, "thickness_A": 22.9, "surface_cell": {"a": 4.33, "b": 6.02, "gamma": 87.0}}}, "ground_state": {"method": "r²SCAN+rVV10", "program": "dft", "energy_above_hull_meV_per_atom": 24, "magnetic_order": "none"}, "notes_on_the_results": {"notes": ["Another cut of this face gives 0.47 J/m².", "The remaining notes are on the crystal's structure and ground state.", "The crystal lies 24 meV per atom above another structure of this formula, one from Alexandria in space group R-3m, whose strongest bonds, judged by their lengths, form layers."]}, "run_times": {"this_property": ["The learned potential PET-OMat, first guess at the structure, which DFT may not use (2 atoms): 10 s on 4 vCPUs (AMD EPYC).", "The learned potential PET-OMat, screening and relaxations of candidate slabs, 6 runs (at most 128 atoms): from 15 s (1 face) to 59 s (13 faces) on 16 vCPUs, summing to 3.1 min.", "r²SCAN+rVV10 single point, 12 runs (cell with vacuum): from 15 s (14 atoms, 49 k-points) to 5.2 min (44 atoms, 20 k-points) on 16 vCPUs (AMD EPYC), summing to 17 min.", "r²SCAN+rVV10 single point, 12 runs: from 7 s (2 atoms, 490 k-points) to 1.7 min (4 atoms, 1,976 k-points) on 4 vCPUs (AMD EPYC), summing to 7.0 min.", "r²SCAN+rVV10 relaxation in a fixed cell, 4 runs (cell with vacuum): from 2.1 min (16 atoms, 24 k-points, 5 steps) to 17 min (44 atoms, 12 k-points, 6 steps) on 16 vCPUs (AMD EPYC), summing to 31 min.", "r²SCAN+rVV10 single point with band energies, 2 runs (cell with vacuum): 2.6 min (22 atoms, 35 k-points, bands at 35 k-points) and 9.6 min (44 atoms, 20 k-points, bands at 20 k-points) on 16 vCPUs.", "r²SCAN+rVV10 single point with band energies (2 atoms, 7×7×7 k-mesh, bands at 1 k-point): 4 s on 4 vCPUs (AMD EPYC).", "HSE06 single point with band energies (2 atoms, 7×7×7 k-mesh, bands at 8 k-points): 58 s on 16 vCPUs (Intel Xeon).", "HSE06 single point, 2 runs (cell with vacuum): 3.3 min (16 atoms, 12 k-points) and 23 min (32 atoms, 6 k-points) on 16 vCPUs (AMD EPYC).", "Together these used 25 vCPU-hours.", "These runs were for 7 cuts of its faces together."]}}